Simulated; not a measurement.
{"material": "amorphous Zr₀.₇Al₀.₃O₁.₈₅ on Ge", "family": "amorphous insulators on silicon, germanium and other cubic channels", "design": {"channel": "Ge", "host": "Zr", "guest": "Al", "share": 0.3, "nitrogen": 0}, "what": "band alignment of amorphous Zr₀.₇Al₀.₃O₁.₈₅ and Ge(001), as the mean of 10 stacks", "method": "A stack is periodic, with two abrupt interfaces on Ge(001), and has no native oxide, interlayer, hydrogen or fixed charge. The insulator has just enough extra anions to take the electrons of the faces' cut bonds. The insulator was melted and quenched between the faces by the learned potential PET-MAD, with every mass set to 25 u, under restraints that keep the channel whole, its back bonds free of anions, the anions apart and the film unpolarised. Then r²SCAN relaxed it for up to about eight steps at one k-point, with the channel's inner planes held, and lined up the two sides by the potentials at their atoms. The insulator's edges are medians over 6 cells of the glass alone, which PET-MAD quenched and r²SCAN relaxed. They are from PBE0 with 1/ε∞ of exact exchange, in one snapshot of PET-MAD's zero-point and 300 K vibrations. The channel's edges are HSE06's at r²SCAN's lattice, with the valence edge raised as spin–orbit coupling raises r²SCAN's. The code is our DFT code, but for the channel's lattice and spin–orbit shift and the glass's ε∞, which are VASP's. The optical permittivity is from r²SCAN in VASP.", "check_against_measurements": {"summary": "This method failed its check, against internal photoemission from one group on 12 channels and photoemission from seven groups on silicon. Between channels, a change in the insulator's conduction edge over the channel's valence edge was 0.68 eV off (root mean square), where 0.5 was allowed and predicting no change gives 0.70. A change of insulator was 0.69 eV off for electrons, against 0.64, and 0.87 for holes, against 0.92. Without silica, both were about twice as far off as predicting no change. Against internal photoemission, the conduction edges of insulators other than silica lay 0.5 eV too low on silicon, on average, and 0.5 eV too high on germanium. Barriers for holes were 0.7 eV too high on average, and Al₂O₃'s and HfO₂'s on silicon 0.9 to 2.3 eV too high. Nine of the alloy channels weren't compared, SiGe among them. The channel's gap, which the barrier for electrons subtracts, is unchecked, as are the density, the permittivity and the bonds.", "properties": {}}, "caveats": ["The potential feels no long-range field, and it sets where the ions near the interface end up, and so the interface's dipole. Melting eight pairs again in r²SCAN moved their mean barriers by up to 0.7 eV, and the standard errors leave that out.", "A stack has a gap if r²SCAN gives it over 0.3 eV at its one k-point. The others are averaged in, and the mean is unsound if they are the majority.", "By our own rule, a cell is partly crystallised if its cations' strongest Bragg peak is over half a perfect crystal's. Glassy ones have 0.15 to 0.4 of it, and some lie between.", "The hybrid's gaps of these glasses can miss those of real films by about 2 eV either way. Silica's is 9.9 eV against a measured 8.9 (Afanas'ev and Stesmans, 2000)."], "percent_of_stacks_with_a_gap": 100.0, "channel_gap_ev": 0.618, "values": {"electron_barrier_ev": 2.388, "hole_barrier_ev": 3.024, "insulator_gap_ev": 6.03, "density_g_cm3": 4.71, "optical_permittivity": 4.056}, "standard_errors_of_sampling": {"electron_barrier_ev": 0.098, "hole_barrier_ev": 0.103, "insulator_gap_ev": 0.053, "density_g_cm3": 0.07, "optical_permittivity": 0.062}, "standard_deviation_between_stacks_ev": 0.289, "with_the_glass_edges_from": {"r2scan": {"electron_barrier_ev": 1.741, "hole_barrier_ev": 2.047}, "hse06": {"electron_barrier_ev": 2.1, "hole_barrier_ev": 2.793}, "dielectric_dependent_pbe0_at_rest": {"electron_barrier_ev": 2.476, "hole_barrier_ev": 3.158}}, "partly_crystallised_but_counted_with_the_rest": {"stacks": "0 of 10", "cells_of_the_glass": "0 of 6"}, "definitions": "The barrier for holes is the channel's valence edge less the insulator's, and that for electrons is the insulator's conduction edge less the channel's. By our own rule, the glass's valence edge passes over one filled level for every 20 anions, which in oxides usually puts it 0.2 to 0.7 eV under the highest, and with nitrogen can put it further. Its conduction edge passes over up to as many empty levels that are spread over fewer than ten atoms.", "run_times": ["r²SCAN and HSE06 on the channel's crystal in our DFT code (8 atoms): 44 s on 16 vCPUs (Intel Xeon).", "melt, quench and vibrations of the glass with PET-MAD, 6 runs (114 atoms): 1,701 to 1,749 s each on 4 vCPUs (AMD EPYC).", "r²SCAN relaxation of the glass in our DFT code, 6 runs (114 atoms): 88 to 669 s each on 16 vCPUs (AMD EPYC).", "levels of the glass in our DFT code, once with HSE06 and twice with dielectric-dependent PBE0, 6 runs (114 atoms): 209 to 320 s each on 16 vCPUs (AMD EPYC).", "melt and quench of the insulator on the channel with PET-MAD, 10 runs (235 atoms): 766 to 2,426 s each on 16 vCPUs (AMD EPYC, Intel Xeon).", "r²SCAN relaxation of the stack in our DFT code, 10 runs (235 atoms): 238 to 971 s each on 16 vCPUs (AMD EPYC, Intel Xeon)."]}